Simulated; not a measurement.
{"step": "cyclo[CH2CH2CH2CH2CH2CH2CHCH]* → cyclo[CH2CH2CH2CHCH2CH2CHCH]* + H*", "face": "Ru(0001)", "about": "Part of a network of reactions for the thermal atomic layer deposition of Ru on itself. The slab was cut from the crystal at rev-vdW-DF2's lattice (a = 2.711, c = 4.276 Å), and is 6.4 Å thick, with its lowest 50% of atoms held. In rev-vdW-DF2's tests of this slab with Cl, CO and an adatom, a finer k-mesh than the energies' moved an energy of adsorption by up to 0.01 eV (0.5%), a wider cell (where the site was the same) by 0.01 eV (0.6%), and more held layers by 0.07 eV (3.3%), where the percentages are of those energies' mean size.", "method": "Plane-wave PAW DFT in our DFT code. rev-vdW-DF2 made the structures and vibrations, from starts that learned potentials proposed, and r²SCAN+rVV10, optB88-vdW and RPBE are single points on those structures. optB88-vdW is close kin to rev-vdW-DF2, so their agreement shows little, and RPBE has no dispersion, so it binds large fragments too weakly. A star marks what is adsorbed. Each fragment is alone in its cell on a clean face, where a film that grows is crowded and rough. Energies are electronic, with no zero-point energy unless they say so. The slab is Ru64, with its lowest 32 atoms held, in a cell of 1.02 nm² by 25 Å, with a dipole correction. Its k-mesh is 2×2 shifted for structures and 3×3 shifted for energies, which are extrapolated from a Gaussian smearing of 0.2 eV. Each energy had a search for lower electronic states. rev-vdW-DF2's also tested for a magnet, and the other methods have spin only where it found one. Wavenumbers are with the slab held still, so by the reduced mass the stretch of a bond to one of its atoms is too low, by up to about half where that atom is much the lighter. Reactants and products are each at their lowest found, and apart, from runs that aren't among those timed here. Free molecules and solids were relaxed in rev-vdW-DF2 too, in cells and meshes of their own, and each method has one cutoff for them and the slab. Atoms count as bonded within 1.22 times the sum of their covalent radii plus 0.1 Å, and hollows of different stacking aren't told apart.", "search": "The learned potential PET-MAD began 18 scans and 40 guesses with the bonds half made, and refined the lowest, which it also tried at 24 other places. Another learned potential climbed from 32 copies of the lowest tops. DFT tried 3 of the lowest paths, and a lower one may exist. Moves between sites and conformers are taken to be faster than the step. One calculator jumped between all these structures, which is the likely cause of any warning on its trajectory's energy.", "known_errors": ["Against 15 barriers of small molecules on Ru, Rh, Ir and NiAl, derived from measurements (three are those of functionals that match molecular beams, one of them RPBE), the mean absolute error was 0.41 eV (46% of the mean size) in rev-vdW-DF2, 0.50 (55%) in r²SCAN+rVV10, 0.35 (39%) in optB88-vdW and 0.16 (18%) in RPBE. On average rev-vdW-DF2 put the 7 from the gas 0.56 eV (77%) too low, the 5 splittings on the surface 0.29 eV (31%) too low and the 3 recombinations 0.28 eV (22%) too high. In rev-vdW-DF2, 29 differences between them of over 0.2 eV (0.87 on average) were 58% off, and 86% had the right sign. So rev-vdW-DF2 missed our pass mark (0.2 eV and 25%, with differences under 50% off and 85% right in sign). RPBE met it. Trends between faces are barely tested. No measured case had a halogen, a precursor or a large ligand, or was on Mo or a silicide.", "A random 162 steps were searched again on PET-MAD alone, about three times as hard and from another seed. In rev-vdW-DF2 its top was over 0.1 eV lower (about 14% of a typical barrier) in 24, and that much higher in 11. Only 10 of the lower ones were converged saddles that lead to the products, and those were at most 0.5 eV lower.", "As a test of the program alone, VASP made r²SCAN+rVV10 single points on the same structures for 1099 steps of smaller fragments without spin. Its barriers differed from our DFT code's by a mean 0.004 eV (0.6% of their mean size), and by at most 0.03."], "outcome": "The top is a saddle that was converged on DFT's forces, with a negative curvature along its mode. DFT relaxations from its two sides gave the structures before and after it. Those could stop at 0.05 eV/Å, so either may be a shelf and no true minimum.", "top_above_the_reactants_eV": {"rev-vdW-DF2": 0.77, "r²SCAN+rVV10": 0.72, "optB88-vdW": 0.89, "RPBE": 1.44, "range": "0.72 eV, 75% of their mean size (0.17 eV without RPBE)"}, "top_above_the_free_molecule_eV": {"rev-vdW-DF2": -1.12, "r²SCAN+rVV10": -1.54, "optB88-vdW": -0.88, "RPBE": 1.13, "range": "2.67 eV, 229% of their mean size (0.66 eV without RPBE)", "signs": "differ, but only by RPBE's"}, "reaction_energy_eV": {"rev-vdW-DF2": -0.06, "r²SCAN+rVV10": -0.19, "optB88-vdW": 0.12, "RPBE": 0.66, "range": "0.85 eV, 330% of their mean size (0.31 eV without RPBE)", "signs": "differ"}, "rates": {"about": "By transition-state theory, at kT/h over the highest in free energy of the top and the two sides, with no tunnelling, diffusion or count of equivalent paths. Where two fragments meet, a constant is per site, and is to be multiplied by both coverages. The adsorbate's atoms vibrate harmonically on a rigid slab, with imaginary modes and those under 50 cm⁻¹ raised to that, which understates the entropy of what is loosely bound.", "°C": [200, 300, 400], "forward": {"rev-vdW-DF2_zero_point_change_to_the_top_eV": -0.23, "rev-vdW-DF2_prefactor_over_the_top_at_300_°C_per_s": "1.0e+12", "log10_rate_constant_per_s": {"rev-vdW-DF2": [6.2, 7.2, 8.0], "r²SCAN+rVV10": [6.7, 7.7, 8.4], "optB88-vdW": [4.9, 6.2, 7.1], "RPBE": [-1.0, 1.3, 3.0], "range": [7.7, 6.4, 5.4], "range_without_RPBE": [1.8, 1.5, 1.3]}}, "backward": {"rev-vdW-DF2_zero_point_change_to_the_top_eV": 0.0, "rev-vdW-DF2_prefactor_over_the_top_at_300_°C_per_s": "1.0e+13", "log10_rate_constant_per_s": {"rev-vdW-DF2": [4.1, 5.7, 6.9], "r²SCAN+rVV10": [3.3, 5.0, 6.2], "optB88-vdW": [4.7, 6.2, 7.2], "RPBE": [4.5, 6.1, 7.2], "range": [1.4, 1.2, 1.0], "range_without_RPBE": [1.4, 1.2, 1.0]}}, "from_the_gas": {"about": "Of an ideal gas that is trapped at every collision, and then either leaves or takes this step, on 15 sites a nm².", "collisions_per_site_and_s_at_10_Pa": [7700.0, 7000.0, 6400.0], "log10_chance_per_collision": {"rev-vdW-DF2": [0.0, 0.0, 0.0], "r²SCAN+rVV10": [0.0, 0.0, 0.0], "optB88-vdW": [0.0, 0.0, 0.0], "RPBE": [-15.7, -14.0, -12.7], "range": [15.7, 14.0, 12.7], "range_without_RPBE": [0.0, 0.0, 0.0]}}}, "in_rev-vdW-DF2": {"apart": {"cyclo[CH2CH2CH2CH2CH2CH2CHCH]*": "C to 2 Ru (×2); H to 1 Ru (×2)", "cyclo[CH2CH2CH2CHCH2CH2CHCH]*": "C to 2 Ru (×3); H to 1 Ru (×3)", "H*": "H to 3 Ru"}, "along_the_path": {"before": {"eV_against_the_top_on_the_structures_mesh": -0.6, "parting_C11–H13_Å": 1.13, "bonded": "C to 2 Ru (×2); H to 1 Ru (×2)"}, "top": {"eV_against_the_top_on_the_structures_mesh": 0.0, "parting_C11–H13_Å": 1.66, "bonded": "C to 1 Ru (×2); C to 2 Ru; H to 1 Ru; H to 2 Ru"}, "after": {"eV_against_the_top_on_the_structures_mesh": -0.2, "parting_C11–H13_Å": 2.28, "bonded": "C to 1 Ru (×2); C to 2 Ru; H to 1 Ru (×2); H to 3 Ru"}}, "at_the_top": {"bonds_to_the_slab_Å": {"C1–Ru(s)": [2.15], "C3–Ru(s)": [2.21, 2.38], "H4–Ru(s)": [1.94], "C11–Ru(s)": [2.33], "H13–Ru(s)": [1.74, 1.86]}, "own_bonds_Å": {"C1–H2": 1.14, "C1–C3": 1.46, "C3–H4": 1.16, "C3–C5": 1.52, "C5–C8": 1.52, "C8–C11": 1.52, "C11–C14": 1.54, "C14–C17": 1.54, "C1–C20": 1.53, "C17–C20": 1.54}, "bader_charge_e": -0.47, "bader_charges_e": {"C1": -0.17, "C3": -0.2, "C5": 0.05, "C8": 0.02, "C11": -0.14, "C14": 0.04, "C17": 0.03, "C20": 0.04}, "work_function_eV": {"clean": 5.3, "with_it": 3.98}, "d_band_centre_of_the_bonded_atoms_when_clean_eV": -1.46, "largest_move_of_a_slab_atom_Å": 0.18, "wavenumbers_cm-1": "652i 81 88 118 187 190 223 241 296 313 346 368 402 471 505 550 574 691 728 771 783 808 825 853 928 950 954 961 990 1018 1072 1099 1111 1130 1144 1176 1191 1224 1236 1250 1269 1287 1303 1310 1333 1345 1352 1371 1398 1404 1410 1426 1535 2321 2476 2549 2639 2867 2869 2873 2900 2921 2925 2938 2948 2961", "structure_Å": "C1 0.00 0.00 2.02; H2 -1.14 -0.02 1.99; C3 0.52 1.37 1.97; H4 -0.37 2.11 1.92; C5 1.49 1.86 3.02; H6 1.28 2.93 3.20; H7 1.27 1.34 3.97; C8 2.99 1.74 2.74; H9 3.53 2.12 3.63; H10 3.27 2.51 1.95; C11 3.55 0.38 2.38; H12 4.65 0.44 2.40; H13 2.54 -0.16 1.18; C14 3.13 -0.76 3.32; H15 3.96 -1.49 3.35; H16 3.06 -0.34 4.34; C17 1.87 -1.60 3.06; H18 1.88 -2.42 3.80; H19 2.01 -2.16 2.09; C20 0.45 -1.02 3.07; H21 0.26 -0.58 4.07; H22 -0.24 -1.88 2.99; Ru(s) 1.03 0.22 0.15; Ru(s) -0.24 2.54 0.04; Ru(s) 3.83 0.17 0.08"}}, "notes": ["No barrier was sought between the gas and its adsorbed state."], "run_times": ["a search for a fragment's poses with the learned potential PET-MAD (86 atoms): 783 s on 16 vCPUs (Intel Xeon).", "a search for a step's saddles with the learned potential PET-MAD (86 atoms): 1,602 s on 16 vCPUs (AMD EPYC).", "rev-vdW-DF2 search for a saddle and its ends in our DFT code, with the learned potential PET-MAD choosing the steps (86 atoms): 877 s on 16 vCPUs (Intel Xeon).", "rev-vdW-DF2 relaxation of a slab in our DFT code (64 atoms): 29 s on 16 vCPUs (AMD EPYC).", "rev-vdW-DF2 single point on a slab in our DFT code, with a search for lower electronic states, 3 runs (64 to 86 atoms): 18 to 319 s each on 16 vCPUs (AMD EPYC).", "r²SCAN+rVV10 single point on a slab in our DFT code, with a search for lower electronic states, 2 runs (64 to 86 atoms): 115 to 153 s each on 16 vCPUs (AMD EPYC).", "optB88-vdW single point on a slab in our DFT code, with a search for lower electronic states, 2 runs (64 to 86 atoms): 35 to 173 s each on 16 vCPUs (AMD EPYC, Intel Xeon).", "RPBE single point on a slab in our DFT code, with a search for lower electronic states, 2 runs (64 to 86 atoms): 31 to 70 s each on 16 vCPUs (AMD EPYC).", "searches for saddles and their ends with a learned potential, and not DFT (86 atoms): 15 s on one shared H100.", "rev-vdW-DF2 force constants of an adsorbate by finite differences in our DFT code, 4 runs (86 atoms): 460 to 837 s each on 16 vCPUs (AMD EPYC, Intel Xeon)."]}